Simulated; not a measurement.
{"formula": "Sr3MgIrO6", "space_group": "R-3c", "property": "band gap", "method": {"name": "HSE06, without phonons or spin–orbit coupling", "program": "The DFT code (and the DFT code for the ground state's spin–orbit coupling)", "known_error": "In our one test on a magnet of a 4d or 5d metal HSE06's gap was about 2 eV wider than the measured one, and in 44 magnetic insulators of 3d metals it missed by 0.7 eV on average."}, "notes": ["The least direct gap is taken within one spin.", "HSE06's band edges were sought on its k-mesh, at points where the ground state's bands lie at or near their edges, and where its own levels pointed to a narrower gap. So a place that symmetry doesn't fix is usually taken from those bands, and is only rough.", "HSE06 with spin–orbit coupling isn't set up here for magnets.", "Spin–orbit coupling, which is left out, may change this gap.", "An atomic sphere holds only a third to three quarters of a 4d or 5d ion's spin.", "Coordinates of k are in the reciprocal axes of the conventional cell.", "The remaining notes are on the crystal's structure and ground state.", "The ground state's two gaps alone don't show whether spin–orbit coupling has inverted the bands.", "The magnetic orders were compared without spin–orbit coupling, which is strong on Ir, and can change which is lowest.", "r²SCAN can choose the wrong magnetic order, or give one to a crystal that really has none."], "caution": "Some of these results are doubtful; see the notes after them.", "values": {"band_gap_eV": 1.37, "gap_type": "indirect", "valence_top_at": "zone-boundary point k = (0.5, 0.5, 0)", "conduction_bottom_at": "near k = (0.14, 0, 0.45)", "least_direct_gap_eV": 1.48, "least_direct_gap_at": "near k = (0.11, 0.11, 0)", "band_gap_with_spin_orbit_eV": null, "sizes_of_the_largest_moments_within_atomic_spheres_μB": {"Ir": 0.51}}, "structure": {"cell": {"a": 9.643, "c": 11.097}, "sites": [["Sr", "18e", 0.3649, 0, 0.25], ["Mg", "6a", 0, 0, 0.25], ["Ir", "6b", 0, 0, 0], ["O", "36f", 0.0205, 0.1718, 0.3847]], "relaxed_in": "r²SCAN", "starting_structure": "a calculated one from the Materials Project"}, "ground_state": {"method": "r²SCAN", "program": "The DFT code, and the DFT code for spin–orbit coupling, in r²SCAN's locally collinear form", "energy_above_hull_meV_per_atom": 0, "band_gap_eV": 0.08, "band_gap_with_spin_orbit_eV": 0.35, "magnetic_order": "ferromagnetic", "kind_of_order_is_decided_in_this_method": false}, "notes_on_the_results": {"notes": ["Both edges belong to the minority spin.", "HSE06 can hold up moments and open a false gap in a compound of a 4d or 5d metal that is really a metal, as many ruthenates and molybdates are.", "The remaining notes are on the crystal's structure and ground state.", "The magnetic order is undecided, since the lowest states are too close to rank with confidence.", "A distortion to a lower symmetry strains the crystal by up to 1.1% and shifts atoms by up to 0.05 Å, which is averaged out in the structure that is given.", "Spin–orbit coupling takes the ground state's largest spin moment from 0.47 to 0.12 μB.", "The two runs' gaps are 0.35 eV with the coupling and 0.10 eV without it. The gap with the coupling is given as it stands, so its difference from the ground state's own gap includes the change of PAW data. With the coupling, single spins ended up to 38° from their starting order and axis, so its changes include that.", "With spin–orbit coupling, Ir's spin density can point many ways within each atom, and r²SCAN has no unique form for that. The run with it takes the locally collinear form, which follows the spin's direction at each point. The gap and Ir's spin can depend strongly on that choice, and on the code. The projected form, which is the DFT code's default and takes only the spin along one axis, tends to give narrower gaps, and the multicollinear form wider ones. None is known to be the most accurate."]}, "run_times": {"this_property": ["HSE06 single point with band energies, 2 runs (22 atoms, 30 k-points, spin-polarised): 3.2 min (bands at 5 k-points) and 3.4 min (bands at 2 k-points) on 16 vCPUs (AMD EPYC)."]}}